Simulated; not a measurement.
{"formula": "Zr5Sb3", "space_group": "P6_3/mcm", "property": "plasma frequency and Fermi velocity", "method": {"name": "r²SCAN", "program": "The DFT code and BoltzTraP2 26.3.1", "known_error": "In our tests on 28 metals, its plasma frequencies missed the measured ones by 13% in the median and were mostly too high, most of all in the magnets Fe and FeSn, at 1.7 and 2.6 times the measured."}, "notes": ["BoltzTraP2 interpolated the bands from 360 irreducible k-points. The sums over the Fermi surface are at 300 K, without spin–orbit coupling. The plasma frequency is Drude's, unscreened. All electrons are taken to have one mean free path λ, which isn't calculated. Correlations that make electrons heavier are left out.", "These are the figures of the magnetic order that is given, and can change much with that order.", "The remaining notes are on the crystal's structure and ground state.", "A real form can lie above another if it is made at high pressure or temperature. DFT can also misrank two forms, as r²SCAN puts rutile above anatase, and hcp Co above bcc."], "caution": "The crystal's structure or ground state is in some doubt; see the notes after the results.", "values": {"plasma_frequency_eV": 2.47, "rms_fermi_velocity_1e5_m_per_s": 2.78, "resistivity_times_mean_free_path_1e-16_ohm_m2": 25.5, "lowest_plasma_frequency_eV": 2.0, "highest_plasma_frequency_eV": 3.21, "resistivity_times_mean_free_path_along_best_axis_1e-16_ohm_m2": 17.2, "resistivity_times_mean_free_path_along_worst_axis_1e-16_ohm_m2": 33.7, "spin_polarisation_of_current_percent": -20}, "structure": {"cell": {"a": 8.499, "c": 5.773}, "sites": [["Zr", "4d", "1/3", "2/3", 0], ["Zr", "6g", 0.2551, 0, 0.25], ["Sb", "6g", 0.6138, 0, 0.25]], "relaxed_in": "r²SCAN", "starting_structure": "a calculated one from the Materials Project"}, "ground_state": {"method": "r²SCAN", "program": "dft", "energy_above_hull_meV_per_atom": 21, "magnetic_order": "ferromagnetic", "kind_of_order_is_decided_in_this_method": false}, "notes_on_the_results": {"notes": ["The plasma frequency is 2.00 eV in the ab plane and 3.21 along c, with a root mean square of 2.47.", "The resistivity times λ is 33.7 × 10⁻¹⁶ Ω m² in the ab plane and 17.2 along c, with a harmonic mean of 25.5.", "The mean plasma frequency is 1.56 eV for the majority spin and 1.91 eV for the minority spin, which add in squares. In these sums the two spins have 0.44 and 0.24 states per eV and atom, with root-mean-square velocities of 2.18 and 3.63 × 10⁵ m/s. With one relaxation time, the current's spin polarisation is 20%, in favour of the minority spin.", "The remaining notes are on the crystal's structure and ground state.", "Another structure of this formula, one from the Materials Project in space group Pnma, lies 9 meV per atom below the crystal.", "The magnetic order is undecided, since the lowest states are too close to rank with confidence. DFT often gives a metal weak moments that the real one lacks, so this one's may not be real."]}, "run_times": {"this_property": ["r²SCAN single point with band energies, 7 runs (16 atoms, 324 k-points, spin-polarised): from 25 s (bands at 35 k-points) to 79 s (bands at 144 k-points) on 16 vCPUs (AMD EPYC), summing to 7.3 min.", "BoltzTraP2, band interpolation and Boltzmann transport, 4 runs (16 atoms, 20 bands): from 6 s (35 irreducible k-points) to 9 s (360 irreducible k-points) on 4 vCPUs (AMD EPYC), summing to 28 s.", "Together these used 2.0 vCPU-hours."]}}